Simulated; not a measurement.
{"formula": "TaCoSn", "space_group": "F-43m", "property": "point defect", "of": {"defect": "interstitial H"}, "method": {"name": "HSE06 supercell at one k-point, with the atoms held where r²SCAN left them after a search in PBEsol, and corrected for its size", "program": "VASP 6.6.1, with our DFT code for the band gap and the permittivities, and pydefect 0.10.1 for the correction", "known_error": "Hydrogen's levels were 0.09 eV from measured ones on average in eight semiconductors."}, "notes": ["Charges from +1 to −1 were calculated, in a supercell of 48 atoms whose images lie 10.3 Å apart. There, at one mean-value k-point, away from Γ, VASP relaxed ten defect structures with PBEsol, and then, with r²SCAN, the best at each charge that the defect held. A relaxation stops, often at its first step in the second functional, once it is predicted to gain under 4 meV more in the first or 8 meV in the second, and that gain is counted. One that runs out of steps may have up to 50 meV left. The size correction (after Kumagai and Oba) uses a static permittivity of 29.", "Only its likeliest places were calculated, so a lower one may have been missed. Only the nearest neighbours are listed, so longer bonds may be left out.", "HSE06 may make the gap of a non-magnetic compound of Co far too wide, as it does pyrite's by over 1 eV, so levels may lie nearer one edge or both than is given.", "The remaining notes are on the crystal's structure and ground state.", "In an intermetallic compound, boride, carbide or silicide of a transition metal, the gap in r²SCAN can be too wide as well as too narrow."], "caution": "Some of these results are doubtful; see the notes after them.", "structure": {"cell": {"a": 5.919}, "sites": [["Ta", "4a", 0, 0, 0], ["Co", "4c", 0.25, 0.25, 0.25], ["Sn", "4b", 0.5, 0.5, 0.5]], "relaxed_in": "r²SCAN", "starting_structure": "a calculated one from the Materials Cloud three-dimensional crystals database, as copied in the data set Massive Atomic Diversity"}, "values": {"host_band_gap_eV": 1.52, "stable_charges": null, "transition_levels": [{"charges": "+1/-1", "above_valence_band_eV": null, "below_conduction_band_eV": null}]}, "ground_state": {"method": "r²SCAN", "program": "our DFT code", "energy_above_hull_meV_per_atom": 0, "magnetic_order": "none"}, "notes_on_the_results": {"notes": ["VASP then ran HSE06 on three of the defect's structures and on the perfect cell, with the atoms held. Those are the states that were stable in r²SCAN or might become so, and the hybrid hasn't tested any other charge. The valence-band top is the perfect cell's highest level, moved by r²SCAN's step from its k-point to the true top, and the gap of 1.5 eV is HSE06's by our DFT code. These values leave out spin–orbit coupling, which narrows the ground state's gap by 0.02 eV.", "In a hybrid, at least one of this crystal's defects came out stable throughout the gap with its spin spread over many atoms. So the host's own atoms probably take moments in any cell that has spin, which then lies far too low beside those that were run without it. No charge or level here is settled.", "As the Fermi level rises through the gap, the defect's charge seems to go from +1 to −1. (+1/−1) isn't settled, and came out 1.48 eV above the valence-band top and 0.05 eV below the conduction-band bottom. It takes more than one electron at once, but there the charge 0 lies 0.03 eV higher by a hydrogen-like estimate, so near that a negative U isn't shown.", "Counting from the valence-band top, the study from r²SCAN's energies, in the same gap, has (+1/0) shallow, about 0.019 eV from the conduction-band bottom by a hydrogen-like model.", "At a charge of +1, it has 1 Co at 1.54 Å. At a charge of −1, it has 1 Ta at 1.83 Å.", "In HSE06 some of the charge is in a band at a charge of 0, so that state is left out.", "These further numbers aren't settled. A state at a charge of 0 isn't counted, since some of the charge is in a band. If it is counted, then by HSE06's own states, at +1, 0 and −1, (+1/0) lies 0.14 eV below the conduction-band bottom. The energy of so spread an electron depends on the cell. At its one k-point, the perfect crystal's lowest empty level lies 0.22 eV above the conduction-band bottom, and the electron gains up to 0.16 eV by exchange with itself."]}, "run_times": {"this_property": ["Our DFT code, r²SCAN single point (3 atoms, 6×6×6 k-mesh): 5 s on 4 vCPUs (Intel Xeon).", "Our DFT code, HSE06 single point with band energies (3 atoms, 7×7×7 k-mesh, bands at 4 k-points): 23 s on 16 vCPUs (Intel Xeon).", "Our DFT code, r²SCAN single point with band energies (3 atoms, 7×7×7 k-mesh, bands at 4 k-points): 5 s on 4 vCPUs (Intel Xeon).", "Our DFT code, r²SCAN DFPT Γ-point phonons, permittivity and Born charges with their ground state (3 atoms, 7×7×7 k-mesh, further k-points of its own for the field's response): 10 s on 4 vCPUs (Intel Xeon).", "pydefect, finite-size charge corrections, 12 runs: 2 to 4 s each on 4 vCPUs, summing to 34 s.", "Its runs, timed or not, include those on the perfect crystal, and the semilocal search for the defect's structures."]}}